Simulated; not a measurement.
{"material": "amorphous SiO₂/largely crystalline HfO₂ with an oxide layer of 75% Be and 25% Ce", "family": "dipole layers between amorphous silica and largely crystalline hafnia", "design": {"dopant": "Be", "codopant": "Ce", "share": 25}, "added_cations_1e14_per_cm2": {"Be": 5.44, "Ce": 1.81}, "method": "Learned potentials made this structure. NEP89 quenched the two films, and PET-MAD relaxed them, and then, with every mass set to 25 u, melted the middle of the stack at 5000 K, held it at 3200 K for 4.5 ps, cooled it to 1400 K in 9 ps and then to 100 K, and relaxed it. r²SCAN at 500 eV (PAW, Γ point, dipole correction) then relaxed it for up to 12 steps, towards 0.12 eV/Å. Atoms tagged 0 stayed where the potentials put them, and those tagged 2 moved as one body. The undoped stacks' and crystalline oxides' values were calculated beforehand in the DFT code, with the same PAW files. A threshold shift is the vacuum step of a blank, which is the same stack with a layer of HfO₂, less this stack's.", "check_against_measurements": "This method missed its check: for six elements, differences between mean shifts were 0.32 V off, where 0.25 was allowed and predicting no change gives 0.44. That supports a large change's direction, and not its size. The other quantities are unchecked. No measured shift was compared for Be. No measured shift was compared for Ce.", "limits": "There is no silicon channel, gate metal or fixed charge, and the layer was put at the interface by hand. The potentials have no explicit long-range electrostatics. PET-MAD's energies favour large dipoles more than r²SCAN's do, so it probably exaggerates differences between layers. The slab's free faces can set its gap. The melt's height is fixed by an assumed volume for each oxide, which the added thickness mostly repeats.", "note": "This is one small glass. Its step scatters from glass to glass by 0.6 to 1.2 V, depending on the layer, so only the mean of many is a prediction. A state's shares are as the DFT code divides it among the atoms, and another division would give other shares.", "zero_of_the_shifts": "The blank only adds HfO₂ to HfO₂, which should shift nothing, yet its vacuum step lies 0.26 ± 0.05 V from that of the stack with no layer, for an unknown cause. So the zero of these shifts is unsure by about that much, and those from the blank were mostly more negative than the measured ones. This layer's mean shift is negative from the blank and positive from the stack with no layer, so the calculation doesn't show which way it moves a threshold.", "threshold_shift_of_all_cells_V": {"mean": -0.1, "standard_error": 0.067, "cells": 124, "mean_from_the_stack_with_no_layer": 0.153}, "r2SCAN": {"vacuum_step_hafnia_less_silica_eV": -1.45, "slab_gap_eV": 0.454, "highest_filled_state_shares": {"O": 0.94, "Si": 0.02, "Hf": 0.01, "Be": 0.02, "Ce": 0.01}, "lowest_empty_state_shares": {"O": 0.03, "Si": 0.0, "Hf": 0.0, "Be": 0.0, "Ce": 0.97}, "threshold_shift_V": 0.155, "largest_force_left_eV_per_angstrom": 0.1, "dopants": {"Be": {"effective_coordination_number": 3.12, "oxygen_bond_angstrom": 1.575, "share_of_its_oxygens_on_Si": 0.47, "share_of_its_oxygens_on_Hf": 0.65}, "Ce": {"effective_coordination_number": 4.56, "oxygen_bond_angstrom": 2.215, "share_of_its_oxygens_on_Si": 0.6, "share_of_its_oxygens_on_Hf": 0.3}}, "Si_O_Si_bridges": 40, "oxygens_on_one_Si": 16, "O_O_bonds": 0}, "structure_from_the_learned_potentials": {"cell_angstrom": [10.5, 10.5, 28.0], "elements": "O O Si O O O O Si O O O Si O O O Si O Si Si O O O O O O O Si O Si Si O O O Si O O Si O Si O Si O O O O Si O O Si O Si O O O O Si O O Si O O Si Si O O Si Si O Si Si O O O O Hf O O O O O O O O O Hf Hf O Hf Hf O O Hf O Hf O O O Hf O Hf Hf O O O O O O Hf Hf O O O Hf Hf O O Hf O Hf O O Hf O O O Hf O O O O Hf Hf O Hf O O O Hf O O O O Hf Hf O Be O O O Ce Ce O O Be Be O Be Be Be O O O", "tags": "100010011000011001001011001001101010111110011001111100111000010011110011221211122212221211122112112121212221221112121211222212211112221121112121111111111111111111", "positions_angstrom": [[6.482, 9.412, 9.825], [10.329, 9.98, 5.452], [3.38, 1.358, 6.155], [6.757, 5.049, 8.349], [0.72, 9.149, 9.87], [6.169, 8.656, 5.652], [4.841, 9.188, 7.834], [9.683, 7.743, 15.909], [1.212, 5.031, 17.047], [3.032, 5.545, 5.227], [8.821, 7.913, 5.528], [7.364, 7.682, 6.195], [7.902, 3.769, 6.38], [8.119, 7.544, 10.317], [2.916, 2.388, 10.369], [0.332, 0.782, 6.27], [10.494, 8.426, 7.56], [4.002, 2.125, 9.218], [10.331, 9.633, 8.649], [9.469, 2.91, 8.376], [9.256, 4.328, 10.705], [4.723, 3.605, 8.976], [10.375, 0.738, 14.144], [4.744, 0.729, 9.721], [10.488, 4.592, 6.672], [1.016, 7.548, 5.261], [10.236, 3.502, 9.715], [3.54, 8.05, 5.889], [9.413, 3.357, 6.815], [4.573, 7.146, 10.974], [10.435, 4.674, 13.067], [0.295, 0.471, 7.874], [0.396, 2.321, 10.605], [10.304, 8.426, 5.93], [6.387, 4.385, 10.853], [1.853, 0.997, 5.834], [0.866, 9.388, 11.474], [3.59, 6.64, 12.139], [4.145, 10.087, 15.318], [6.096, 2.013, 12.021], [1.759, 1.823, 11.383], [9.912, 2.078, 5.948], [6.963, 6.157, 5.891], [4.748, 6.127, 9.726], [0.856, 4.566, 9.144], [3.625, 4.202, 5.993], [1.872, 6.428, 7.392], [9.942, 9.664, 12.133], [7.728, 8.612, 9.184], [4.166, 8.62, 10.379], [5.654, 4.798, 9.496], [1.492, 8.14, 12.236], [3.558, 1.579, 7.762], [3.666, 2.724, 5.303], [4.674, 8.704, 14.568], [4.954, 9.659, 9.38], [4.895, 0.848, 14.53], [4.324, 0.111, 5.688], [2.386, 6.914, 5.908], [5.187, 4.408, 6.36], [7.48, 7.823, 7.794], [7.579, 7.445, 11.85], [4.714, 9.126, 6.233], [2.556, 3.998, 7.216], [2.584, 10.401, 15.12], [9.05, 4.748, 12.264], [6.387, 3.569, 12.243], [1.84, 0.212, 11.505], [6.7, 4.818, 6.737], [1.29, 4.928, 7.628], [7.889, 3.769, 12.913], [8.783, 9.805, 9.007], [6.396, 5.827, 22.709], [1.146, 8.581, 20.948], [4.461, 6.309, 18.672], [1.138, 5.853, 20.757], [6.467, 4.507, 19.054], [8.256, 7.445, 16.744], [7.699, 0.739, 14.234], [4.65, 8.583, 20.937], [4.649, 0.608, 20.752], [6.397, 0.577, 22.704], [9.608, 9.02, 14.945], [2.894, 5.828, 22.703], [9.899, 9.701, 21.246], [8.145, 1.864, 22.341], [9.548, 6.266, 15.137], [8.145, 7.113, 22.339], [10.304, 3.24, 17.522], [3.25, 2.771, 15.488], [0.476, 7.668, 16.859], [4.646, 1.866, 22.335], [4.645, 3.332, 20.946], [6.717, 3.178, 17.445], [6.496, 7.162, 18.651], [9.896, 8.266, 22.773], [6.361, 9.725, 19.183], [8.073, 8.823, 18.474], [6.394, 8.268, 22.76], [4.87, 0.54, 18.58], [4.646, 7.118, 22.33], [8.096, 10.07, 17.038], [6.394, 3.018, 22.77], [3.165, 4.699, 19.128], [1.142, 3.329, 20.946], [9.893, 5.824, 22.709], [8.152, 8.578, 20.948], [1.574, 1.595, 14.719], [9.892, 4.448, 21.239], [9.893, 3.016, 22.766], [1.65, 2.539, 18.127], [9.905, 4.681, 18.983], [8.048, 5.86, 18.644], [2.893, 4.449, 21.239], [9.507, 7.243, 18.981], [2.9, 8.268, 22.76], [0.943, 0.591, 18.633], [9.9, 0.576, 22.718], [9.044, 0.681, 15.76], [8.551, 2.423, 16.66], [2.894, 3.017, 22.766], [2.899, 9.7, 21.235], [8.152, 0.602, 20.761], [4.647, 5.853, 20.753], [4.287, 5.44, 16.85], [1.144, 1.864, 22.338], [2.901, 0.576, 22.702], [2.266, 6.236, 14.194], [0.377, 0.88, 16.706], [9.887, 9.791, 19.139], [3.132, 3.722, 17.336], [6.396, 4.449, 21.24], [8.143, 3.325, 20.946], [1.143, 7.115, 22.337], [4.667, 2.459, 17.842], [9.755, 1.919, 19.002], [8.144, 5.852, 20.757], [0.918, 6.506, 18.495], [5.407, 4.299, 13.33], [2.886, 10.425, 19.016], [1.142, 0.606, 20.757], [4.668, 10.126, 16.847], [6.403, 9.701, 21.235], [0.699, 5.151, 14.82], [5.964, 3.145, 15.549], [7.937, 6.013, 15.842], [7.526, 8.775, 12.739], [5.96, 7.083, 11.848], [8.442, 6.239, 12.446], [6.412, 0.085, 12.936], [4.658, 6.524, 14.345], [1.938, 2.352, 12.894], [2.769, 7.29, 18.67], [9.953, 9.836, 13.617], [4.7, 2.306, 15.114], [6.629, 5.805, 14.972], [6.334, 4.3, 14.603], [8.306, 1.462, 19.391], [2.232, 7.006, 12.774], [0.499, 3.252, 15.465], [6.924, 1.674, 18.708], [8.022, 4.828, 16.922]]}, "structure_after_r2SCAN": {"cell_angstrom": [10.5, 10.5, 28.0], "elements": "O O Si O O O O Si O O O Si O O O Si O Si Si O O O O O O O Si O Si Si O O O Si O O Si O Si O Si O O O O Si O O Si O Si O O O O Si O O Si O O Si Si O O Si Si O Si Si O O O O Hf O O O O O O O O O Hf Hf O Hf Hf O O Hf O Hf O O O Hf O Hf Hf O O O O O O Hf Hf O O O Hf Hf O O Hf O Hf O O Hf O O O Hf O O O O Hf Hf O Hf O O O Hf O O O O Hf Hf O Be O O O Ce Ce O O Be Be O Be Be Be O O O", "tags": "100010011000011001001011001001101010111110011001111100111000010011110011221211122212221211122112112121212221221112121211222212211112221121112121111111111111111111", "positions_angstrom": [[6.49, 9.428, 9.802], [10.329, 9.98, 5.452], [3.38, 1.358, 6.155], [6.757, 5.049, 8.349], [0.749, 9.164, 9.851], [6.169, 8.656, 5.652], [4.841, 9.188, 7.834], [9.733, 8.007, 15.792], [1.226, 5.328, 16.914], [3.032, 5.545, 5.227], [8.821, 7.913, 5.528], [7.364, 7.682, 6.195], [7.902, 3.769, 6.38], [8.202, 7.616, 10.296], [2.907, 2.428, 10.324], [0.332, 0.782, 6.27], [10.494, 8.426, 7.56], [4.004, 2.136, 9.206], [10.331, 9.633, 8.649], [9.469, 2.91, 8.376], [9.199, 4.309, 10.722], [4.723, 3.605, 8.976], [10.398, 0.987, 14.004], [4.774, 0.756, 9.715], [10.488, 4.592, 6.672], [1.016, 7.548, 5.261], [10.214, 3.518, 9.718], [3.54, 8.05, 5.889], [9.413, 3.357, 6.815], [4.612, 7.201, 10.939], [10.391, 4.748, 13.051], [0.295, 0.471, 7.874], [0.384, 2.344, 10.607], [10.304, 8.426, 5.93], [6.38, 4.503, 10.831], [1.853, 0.997, 5.834], [0.911, 9.452, 11.442], [3.668, 6.718, 12.146], [4.167, 10.26, 15.245], [6.002, 2.156, 11.996], [1.769, 1.875, 11.35], [9.912, 2.078, 5.948], [6.963, 6.157, 5.891], [4.726, 6.171, 9.688], [0.828, 4.584, 9.144], [3.625, 4.202, 5.993], [1.872, 6.428, 7.392], [9.984, 9.777, 12.062], [7.744, 8.644, 9.156], [4.166, 8.671, 10.372], [5.623, 4.833, 9.463], [1.524, 8.21, 12.222], [3.558, 1.579, 7.762], [3.666, 2.724, 5.303], [4.667, 8.841, 14.532], [4.961, 9.687, 9.364], [4.922, 1.014, 14.446], [4.324, 0.111, 5.688], [2.386, 6.914, 5.908], [5.187, 4.408, 6.36], [7.48, 7.823, 7.794], [7.622, 7.55, 11.811], [4.714, 9.126, 6.233], [2.556, 3.998, 7.216], [2.605, 10.582, 15.066], [9.008, 4.82, 12.253], [6.296, 3.701, 12.21], [1.895, 0.266, 11.47], [6.7, 4.818, 6.737], [1.29, 4.928, 7.628], [7.77, 3.942, 12.983], [8.78, 9.849, 8.971], [6.429, 6.197, 22.568], [1.179, 8.951, 20.807], [4.521, 6.613, 18.526], [1.171, 6.223, 20.616], [6.479, 4.864, 18.879], [8.314, 7.685, 16.633], [7.731, 0.899, 14.05], [4.683, 8.953, 20.796], [4.681, 0.978, 20.611], [6.429, 0.947, 22.563], [9.627, 9.276, 14.836], [2.926, 6.198, 22.562], [9.932, 10.071, 21.105], [8.177, 2.234, 22.2], [9.614, 6.525, 15.018], [8.178, 7.482, 22.198], [10.26, 3.589, 17.402], [3.304, 2.999, 15.376], [0.528, 7.955, 16.735], [4.679, 2.235, 22.194], [4.678, 3.701, 20.805], [6.758, 3.475, 17.311], [6.516, 7.485, 18.499], [9.929, 8.635, 22.632], [6.4, 10.07, 19.049], [8.096, 9.16, 18.34], [6.427, 8.638, 22.62], [4.888, 0.858, 18.453], [4.679, 7.488, 22.189], [8.07, 10.334, 16.856], [6.427, 3.388, 22.629], [3.229, 5.007, 18.956], [1.175, 3.698, 20.805], [9.926, 6.194, 22.568], [8.185, 8.948, 20.807], [1.599, 1.78, 14.674], [9.924, 4.817, 21.098], [9.925, 3.386, 22.625], [1.647, 2.847, 17.966], [9.964, 5.041, 18.877], [8.099, 6.205, 18.508], [2.925, 4.819, 21.098], [9.556, 7.586, 18.866], [2.932, 8.637, 22.619], [0.969, 0.923, 18.488], [9.932, 0.945, 22.577], [9.052, 0.946, 15.61], [8.58, 2.679, 16.516], [2.926, 3.387, 22.625], [2.932, 10.07, 21.094], [8.184, 0.972, 20.62], [4.68, 6.222, 20.612], [4.309, 5.764, 16.617], [1.177, 2.234, 22.197], [2.933, 0.946, 22.562], [2.343, 6.36, 14.158], [0.396, 1.089, 16.563], [9.883, 10.161, 18.993], [3.122, 3.986, 17.198], [6.429, 4.819, 21.099], [8.175, 3.694, 20.805], [1.176, 7.484, 22.196], [4.689, 2.769, 17.716], [9.779, 2.272, 18.872], [8.176, 6.222, 20.616], [0.956, 6.816, 18.38], [5.36, 4.491, 13.297], [2.912, 10.765, 18.887], [1.174, 0.976, 20.616], [4.705, 10.362, 16.764], [6.435, 10.07, 21.094], [0.726, 5.352, 14.729], [6.038, 3.331, 15.414], [8.062, 6.232, 15.719], [7.556, 8.885, 12.697], [6.018, 7.183, 11.76], [8.454, 6.328, 12.416], [6.383, 0.183, 12.84], [4.681, 6.593, 14.406], [1.994, 2.452, 12.835], [2.834, 7.588, 18.53], [9.956, 10.078, 13.512], [4.748, 2.51, 14.99], [6.741, 5.966, 14.883], [6.52, 4.453, 14.429], [8.346, 1.787, 19.258], [2.326, 7.12, 12.746], [0.553, 3.477, 15.401], [6.968, 2.007, 18.578], [8.198, 5.067, 16.831]]}, "run_times": ["melt and quench of 2 cells with the learned potential PET-MAD, 64 runs (162 atoms): 1,854 to 4,591 s each on 4 vCPUs (AMD EPYC, Intel Xeon).", "r²SCAN relaxation, 128 runs (162 atoms): 320 to 6,192 s each on 16 vCPUs (AMD EPYC, Intel Xeon).", "HSE06 single point, 4 runs (162 atoms): 455 to 1,738 s each on 16 vCPUs (AMD EPYC, Intel Xeon)."]}